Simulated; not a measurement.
{"formula": "LaEr3S6", "space_group": "P2_1/m", "property": "infrared spectrum", "method": {"name": "r²SCAN, from the harmonic vibrations at Γ and the Born charges", "program": "our DFT code", "known_error": "In our tests of r²SCAN on 200 measured infrared and Raman lines of 41 crystals, half of the frequencies were within 1.6% and nine in ten within 7%, soft ones worst, but no intensity was compared with a measurement; none of those tests used our PAW files with 4f in the core."}, "notes": ["By symmetry, the optical modes are 20Ag + 10Bg, seen in Raman spectra alone; and 9Au + 18Bu, seen in infrared spectra alone.", "Only a few kinds of bond are examined in naming a mode's motion, so it may also stretch others.", "The lines are at their harmonic, transverse frequencies. Stability away from Γ wasn't calculated. Intensities are areas, averaged over directions and for a mole of the formula as it's written. A relative one has the largest as 100, and is null where symmetry forbids the line. Brackets give the direction of the field that is absorbed. Only the main shares of the kinetic energy are given.", "The remaining notes are on the crystal's structure and ground state.", "Er is calculated as trivalent, with its 4f electrons held in the core, so their moment and levels are left out. Its PAW file is pslibrary's, regenerated with an added f projector that was set by agreement with VASP.", "The gap in r²SCAN is typically 20 to 30% too narrow, by our tests."], "values": {"infrared_active_lines": 27, "strongest_line_cm-1": 184, "its_intensity_km_per_mol": 1273, "total_intensity_km_per_mol": 4942, "highest_polar_longitudinal_frequency_cm-1": 348, "lines": [{"frequency_cm-1": 44, "symmetry": "Au (∥ b)", "relative_intensity": 0, "raman_active": false, "kinetic_energy": "Er 79%, S 17%"}, {"frequency_cm-1": 59, "symmetry": "Au (∥ b)", "relative_intensity": 0, "raman_active": false, "kinetic_energy": "Er 88%"}, {"frequency_cm-1": 61, "symmetry": "Ag", "relative_intensity": null, "raman_active": true, "kinetic_energy": "Er 73%, La 17%"}, {"frequency_cm-1": 62, "symmetry": "Bg", "relative_intensity": null, "raman_active": true, "kinetic_energy": "Er 89%"}, {"frequency_cm-1": 65, "symmetry": "Bu (⊥ b)", "relative_intensity": 0, "raman_active": false, "kinetic_energy": "Er 72%"}, {"frequency_cm-1": 67, "symmetry": "Bg", "relative_intensity": null, "raman_active": true, "kinetic_energy": "Er 85%"}, {"frequency_cm-1": 69, "symmetry": "Bu (⊥ b)", "relative_intensity": 0, "raman_active": false, "kinetic_energy": "Er 71%, La 20%"}, {"frequency_cm-1": 71, "symmetry": "Ag", "relative_intensity": null, "raman_active": true, "kinetic_energy": "Er 84%"}, {"frequency_cm-1": 72, "symmetry": "Bg", "relative_intensity": null, "raman_active": true, "kinetic_energy": "Er 84%"}, {"frequency_cm-1": 78, "symmetry": "Au (∥ b)", "relative_intensity": 0, "raman_active": false, "kinetic_energy": "La 70%, Er 25%"}, {"frequency_cm-1": 81, "symmetry": "Bg", "relative_intensity": null, "raman_active": true, "kinetic_energy": "La 82%"}, {"frequency_cm-1": 82, "symmetry": "Ag", "relative_intensity": null, "raman_active": true, "kinetic_energy": "Er 77%"}, {"frequency_cm-1": 97, "symmetry": "Bu (⊥ b)", "relative_intensity": 0, "raman_active": false, "kinetic_energy": "Er 67%, La 20%"}, {"frequency_cm-1": 100, "symmetry": "Ag", "relative_intensity": null, "raman_active": true, "kinetic_energy": "Er 60%, La 28%"}, {"frequency_cm-1": 113, "symmetry": "Ag", "relative_intensity": null, "raman_active": true, "kinetic_energy": "Er 88%"}, {"frequency_cm-1": 118, "symmetry": "Bu (⊥ b)", "relative_intensity": 2, "raman_active": false, "kinetic_energy": "Er 80%"}, {"frequency_cm-1": 126, "symmetry": "Bu (⊥ b)", "relative_intensity": 0, "raman_active": false, "kinetic_energy": "Er 48%, La 38%"}, {"frequency_cm-1": 126, "symmetry": "Ag", "relative_intensity": null, "raman_active": true, "kinetic_energy": "Er 68%, La 22%"}, {"frequency_cm-1": 128, "symmetry": "Ag", "relative_intensity": null, "raman_active": true, "kinetic_energy": "La 63%, Er 29%"}, {"frequency_cm-1": 134, "symmetry": "Bu (⊥ b)", "relative_intensity": 2, "raman_active": false, "kinetic_energy": "Er 55%, La 32%"}, {"frequency_cm-1": 149, "symmetry": "Ag", "relative_intensity": null, "raman_active": true, "kinetic_energy": "Er 39%, S 35%, La 26%"}, {"frequency_cm-1": 171, "symmetry": "Ag", "relative_intensity": null, "raman_active": true, "kinetic_energy": "S 66%, Er 22%"}, {"frequency_cm-1": 173, "symmetry": "Bu (⊥ b)", "relative_intensity": 43, "raman_active": false, "kinetic_energy": "S 80%"}, {"frequency_cm-1": 179, "symmetry": "Bu (⊥ b)", "relative_intensity": 60, "raman_active": false, "kinetic_energy": "S 82%", "motion": "stretches Er–S"}, {"frequency_cm-1": 184, "symmetry": "Au (∥ b)", "relative_intensity": 100, "raman_active": false, "kinetic_energy": "S 82%", "motion": "stretches Er–S"}, {"frequency_cm-1": 189, "symmetry": "Au (∥ b)", "relative_intensity": 19, "raman_active": false, "kinetic_energy": "S 88%", "motion": "stretches Er–S"}, {"frequency_cm-1": 195, "symmetry": "Ag", "relative_intensity": null, "raman_active": true, "kinetic_energy": "S 90%"}, {"frequency_cm-1": 199, "symmetry": "Bg", "relative_intensity": null, "raman_active": true, "kinetic_energy": "S 94%", "motion": "stretches Er–S"}, {"frequency_cm-1": 200, "symmetry": "Bu (⊥ b)", "relative_intensity": 21, "raman_active": false, "kinetic_energy": "S 91%"}, {"frequency_cm-1": 202, "symmetry": "Au (∥ b)", "relative_intensity": 8, "raman_active": false, "kinetic_energy": "S 89%", "motion": "stretches Er–S"}, {"frequency_cm-1": 206, "symmetry": "Bu (⊥ b)", "relative_intensity": 44, "raman_active": false, "kinetic_energy": "S 87%", "motion": "stretches Er–S"}, {"frequency_cm-1": 212, "symmetry": "Ag", "relative_intensity": null, "raman_active": true, "kinetic_energy": "S 88%", "motion": "stretches Er–S"}, {"frequency_cm-1": 212, "symmetry": "Bg", "relative_intensity": null, "raman_active": true, "kinetic_energy": "S 94%", "motion": "stretches Er–S"}, {"frequency_cm-1": 216, "symmetry": "Ag", "relative_intensity": null, "raman_active": true, "kinetic_energy": "S 92%", "motion": "stretches Er–S"}, {"frequency_cm-1": 218, "symmetry": "Bg", "relative_intensity": null, "raman_active": true, "kinetic_energy": "S 96%", "motion": "stretches Er–S"}, {"frequency_cm-1": 220, "symmetry": "Au (∥ b)", "relative_intensity": 5, "raman_active": false, "kinetic_energy": "S 93%", "motion": "stretches Er–S"}, {"frequency_cm-1": 225, "symmetry": "Bu (⊥ b)", "relative_intensity": 21, "raman_active": false, "kinetic_energy": "S 86%", "motion": "stretches Er–S"}, {"frequency_cm-1": 226, "symmetry": "Bg", "relative_intensity": null, "raman_active": true, "kinetic_energy": "S 98%", "motion": "stretches Er–S"}, {"frequency_cm-1": 229, "symmetry": "Au (∥ b)", "relative_intensity": 0, "raman_active": false, "kinetic_energy": "S 96%", "motion": "stretches Er–S"}, {"frequency_cm-1": 229, "symmetry": "Bu (⊥ b)", "relative_intensity": 33, "raman_active": false, "kinetic_energy": "S 90%", "motion": "stretches Er–S"}, {"frequency_cm-1": 234, "symmetry": "Ag", "relative_intensity": null, "raman_active": true, "kinetic_energy": "S 98%"}, {"frequency_cm-1": 242, "symmetry": "Ag", "relative_intensity": null, "raman_active": true, "kinetic_energy": "S 96%"}, {"frequency_cm-1": 245, "symmetry": "Bg", "relative_intensity": null, "raman_active": true, "kinetic_energy": "S 93%", "motion": "stretches Er–S"}, {"frequency_cm-1": 249, "symmetry": "Bu (⊥ b)", "relative_intensity": 7, "raman_active": false, "kinetic_energy": "S 93%", "motion": "stretches Er–S"}, {"frequency_cm-1": 249, "symmetry": "Au (∥ b)", "relative_intensity": 6, "raman_active": false, "kinetic_energy": "S 95%", "motion": "stretches Er–S"}, {"frequency_cm-1": 251, "symmetry": "Bg", "relative_intensity": null, "raman_active": true, "kinetic_energy": "S 94%", "motion": "stretches Er–S"}, {"frequency_cm-1": 254, "symmetry": "Ag", "relative_intensity": null, "raman_active": true, "kinetic_energy": "S 97%", "motion": "stretches Er–S"}, {"frequency_cm-1": 265, "symmetry": "Ag", "relative_intensity": null, "raman_active": true, "kinetic_energy": "S 92%", "motion": "stretches Er–S"}, {"frequency_cm-1": 277, "symmetry": "Bu (⊥ b)", "relative_intensity": 0, "raman_active": false, "kinetic_energy": "S 97%", "motion": "stretches Er–S"}, {"frequency_cm-1": 287, "symmetry": "Bu (⊥ b)", "relative_intensity": 0, "raman_active": false, "kinetic_energy": "S 90%", "motion": "stretches Er–S"}, {"frequency_cm-1": 291, "symmetry": "Ag", "relative_intensity": null, "raman_active": true, "kinetic_energy": "S 96%", "motion": "stretches Er–S"}, {"frequency_cm-1": 296, "symmetry": "Bu (⊥ b)", "relative_intensity": 1, "raman_active": false, "kinetic_energy": "S 94%"}, {"frequency_cm-1": 303, "symmetry": "Ag", "relative_intensity": null, "raman_active": true, "kinetic_energy": "S 96%", "motion": "stretches Er–S"}, {"frequency_cm-1": 307, "symmetry": "Bu (⊥ b)", "relative_intensity": 6, "raman_active": false, "kinetic_energy": "S 93%", "motion": "stretches Er–S"}, {"frequency_cm-1": 332, "symmetry": "Bu (⊥ b)", "relative_intensity": 8, "raman_active": false, "kinetic_energy": "S 97%", "motion": "stretches Er–S"}, {"frequency_cm-1": 335, "symmetry": "Ag", "relative_intensity": null, "raman_active": true, "kinetic_energy": "S 96%", "motion": "stretches Er–S"}, {"frequency_cm-1": 344, "symmetry": "Ag", "relative_intensity": null, "raman_active": true, "kinetic_energy": "S 94%", "motion": "stretches Er–S"}]}, "structure": {"cell": {"a": 11.032, "b": 3.982, "c": 11.298, "beta": 108.88}, "sites": [["La", "2e", 0.0515, 0.25, 0.196], ["Er", "2e", 0.1613, 0.25, 0.5883], ["Er", "2e", 0.4457, 0.25, 0.3336], ["Er", "2e", 0.6786, 0.25, 0.001], ["S", "2e", 0.1219, 0.25, 0.9634], ["S", "2e", 0.3925, 0.25, 0.556], ["S", "2e", 0.4781, 0.25, 0.1111], ["S", "2e", 0.7287, 0.25, 0.7697], ["S", "2e", 0.8011, 0.25, 0.2514], ["S", "2e", 0.9179, 0.25, 0.5909]], "relaxed_in": "r²SCAN", "starting_structure": "a calculated one from the Materials Project"}, "ground_state": {"method": "r²SCAN", "program": "our DFT code", "energy_above_hull_meV_per_atom": 0, "magnetic_order_without_4f_moments": "none"}, "notes_on_the_results": {"notes": ["The Born charges, as means over directions and each element's atoms, are 4.05 for La, 3.85 for Er and −2.60 for S. A line's dipole needn't follow from the mean Born charges, since their principal values run from 3.05 to 4.55 for Er and from −3.27 to −1.87 for S."]}, "run_times": {"this_property": ["Our DFT code, r²SCAN DFPT Γ-point phonons, permittivity and Born charges with their ground state (20 atoms, 48 k-points, 336-point k-mesh for the field's response in a reduced basis): 31 min on 16 vCPUs (Intel Xeon)."]}}